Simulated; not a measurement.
{"formula": "NiPtO3", "space_group": "R-3", "property": "lattice thermal conductivity", "of": {"temperature_K": 300}, "method": {"name": "the phonons' Boltzmann equation with three-phonon, four-phonon and isotope scattering but none by spins, and wave-like tunnelling between branches, on forces from r²SCAN+U", "program": "The DFT code, phono3py 4.13 and FourPhonon 1.3, with our own scripts for the force constants", "known_error": "In our test of r²SCAN near 300 K on 44 crystals that are bonded in three dimensions, it lay typically 13% above single crystals' measured values and 50% above polycrystals', and one in ten was off by a factor of 2. None of those was a metal or a magnet, or held hydrogen."}, "notes": ["Ni and Pt are ordered here on sites with like surroundings, over which a real sample may mix them at random. The conductivity is the ordered model's. Scattering by disorder is left out, so the disordered alloy's may be several times lower, above all where it mixes unlike masses.", "The conductivity is a mean over directions, for the perfect lattice as it is at 0 K, whether or not that survives to this temperature.", "The force constants were fitted to the forces in 70 randomly displaced supercells, with Born charges found by perturbation theory with PBEsol+U, on the crystal as relaxed in that, with a U of 6.2 eV on Ni.", "The forces are those of the antiferromagnetic state that was calculated, at 0 K. Heat that the spins carry is left out, and so is their scattering of phonons. That scattering would lower the lattice's part, above all where the spins are disordered. In our test at 300 K, MnF₂, MnO and MnTe, and NiO and Fe₂O₃ with a U, came out at 0.7 to 1.4 times their measured conductivities, but Cr₂O₃ at 3.4 times.", "The strongest bonds set the cubic forces' share, which says little of a loosely held atom.", "The carriers' medians are weighted by the heat that each mode carries, and that of the free path needn't be the product of the other two. These medians follow whichever modes still carry the heat, so more scattering can raise them.", "Branches are counted from the lowest at each wavevector.", "The phonons' mesh has 1,089 wavevectors, and a listed mode's share of the heat is that of all its equivalent wavevectors together. The modes nearest Γ also stand for the longer waves that the mesh misses, so their shares, and those of the lowest frequencies, depend on the mesh.", "Tunnelling between branches is in the conductivity, and is left out of the shares of the heat and of the medians.", "The grains' walls are taken to scatter every phonon. The values by axis within one grain include tunnelling.", "The heat capacity and the diffusivity too are the vibrations' alone.", "Wavevectors q are in the reciprocal axes of the conventional cell.", "The values leave out spin–orbit coupling.", "The remaining notes are on the crystal's structure and ground state.", "In our tests on oxides of divalent Mn or Ni, the gap in r²SCAN with a U was mostly too narrow, by up to 1.8 eV.", "r²SCAN+U can choose the wrong magnetic order, or give one to a crystal that really has none."], "values": {"conductivity_W_per_m_K": 26, "conductivity_by_axis_W_per_m_K": {"a": 30, "b": 30, "c": 19}, "isotopically_pure_conductivity_W_per_m_K": 27, "conductivity_in_100_nm_grains_W_per_m_K": 12, "conductivity_by_axis_within_one_100_nm_grain_W_per_m_K": {"a": 14, "b": 14, "c": 8.4}, "frequency_below_which_heat_is_carried_in_100_nm_grains_cm-1": {"50%": 94, "90%": 192}, "percent_of_heat_by_the_lowest_three_branches_in_100_nm_grains": 81, "lattice_thermal_diffusivity_mm2_per_s": 9.1, "isochoric_heat_capacity_MJ_per_m3_K": 2.89, "heat_carriers": {"median_free_path_nm": 130, "median_speed_km_per_s": 2.9, "median_lifetime_ps": 38, "percent_of_heat_capacity_that_carries_half_the_heat": 1.3}, "frequency_below_which_heat_is_carried_cm-1": {"50%": 78, "90%": 133}, "percent_of_heat_by_frequency_cm-1": {"0 to 40": 13, "40 to 60": 24, "60 to 80": 16, "80 to 100": 20, "100 to 120": 14, "120 to 140": 4, "140 to 160": 2, "160 to 180": 1, "180 to 200": 2, "over 200": 4}, "percent_of_heat_by_branch": {"1": 27, "2": 32, "3": 32, "4": 2, "5": 1, "6": 1, "7 to 30": 5}, "modes_that_carry_the_most_heat": [{"branch": 3, "at": "q = (1/11, 0, 0)", "equivalent_wavevectors": 6, "frequency_cm-1": 40, "speed_km_per_s": 5.9, "lifetime_ps": 160, "percent_of_heat": 7.5}, {"branch": 3, "at": "q = (0, 0, 1/3)", "equivalent_wavevectors": 2, "frequency_cm-1": 41, "speed_km_per_s": 4.9, "lifetime_ps": 180, "percent_of_heat": 2.8}, {"branch": 2, "at": "q = (1/11, 0, 0)", "equivalent_wavevectors": 6, "frequency_cm-1": 23, "speed_km_per_s": 3.5, "lifetime_ps": 170, "percent_of_heat": 2.7}, {"branch": 3, "at": "q = (1/11, 1/11, 0)", "equivalent_wavevectors": 6, "frequency_cm-1": 69, "speed_km_per_s": 5.8, "lifetime_ps": 66, "percent_of_heat": 2.4}, {"branch": 1, "at": "q = (0, 1/11, 1/3)", "equivalent_wavevectors": 6, "frequency_cm-1": 27, "speed_km_per_s": 2.7, "lifetime_ps": 200, "percent_of_heat": 1.9}, {"branch": 1, "at": "q = (1/11, 0, 1/3)", "equivalent_wavevectors": 6, "frequency_cm-1": 28, "speed_km_per_s": 2.7, "lifetime_ps": 180, "percent_of_heat": 1.8}, {"branch": 3, "at": "q = (2/11, 0, 0)", "equivalent_wavevectors": 6, "frequency_cm-1": 79, "speed_km_per_s": 5.6, "lifetime_ps": 54, "percent_of_heat": 1.7}, {"branch": 3, "at": "q = (1/11, 0, 1/3)", "equivalent_wavevectors": 6, "frequency_cm-1": 59, "speed_km_per_s": 5.4, "lifetime_ps": 41, "percent_of_heat": 1.6}], "heat_capacity_weighted_anharmonic_linewidth_percent_of_frequency": 0.74, "cubic_forces_at_classical_thermal_displacements_percent_of_harmonic": 12, "four_phonon_percent_of_heat_carrying_phonons_scattering": 5, "tunnelling_percent_of_conductivity": 1}, "structure": {"cell": {"a": 5.165, "c": 13.751}, "sites": [["Ni", "6c", 0, 0, 0.1417], ["Pt", "6c", 0, 0, 0.3429], ["O", "18f", 0.0069, 0.3079, 0.2513]], "relaxed_in": "r²SCAN+U (U = 2.4 eV on Ni)", "starting_structure": "a calculated one from the Open Quantum Materials Database"}, "ground_state": {"method": "r²SCAN+U", "program": "dft", "energy_above_hull_meV_per_atom": 10, "magnetic_order": "antiferromagnetic"}, "notes_on_the_results": {"notes": ["The conductivity would be 5% higher without four-phonon scattering, and 1% lower in the relaxation-time approximation.", "Our own correction for the longest sound waves, which phono3py's mesh samples poorly, gives 10% of the conductivity.", "By the fitted force constants, the lowest optical mode at Γ is 167 cm⁻¹, moving the atoms mostly along c, with 62% of its kinetic energy on Pt and 35% on Ni; and the lowest mode of the waves that double the cell, at q = (0, 0, 3/2), is 82 cm⁻¹, moving the atoms mostly perpendicular to c, with 82% of its kinetic energy on Pt and 13% on O. A mode can be low because its atoms are heavy, so these shares needn't show which atom is held most loosely.", "A separate calculation of its harmonic spectrum, by frozen waves, found no imaginary mode at its own wavevectors."]}, "run_times": {"this_property": ["Drawing of randomly displaced supercells: 2 s on 4 vCPUs (AMD EPYC).", "r²SCAN+U single point, 74 runs (spin-polarised): from 13 s (60 atoms, 6 k-points) to 59 s (100 atoms, 6 k-points) on 16 vCPUs (AMD EPYC), summing to 41 min.", "PBEsol+U single point (20 atoms, 49 k-points, spin-polarised): 10 s on 4 vCPUs (AMD EPYC).", "PBEsol+U single point (20 atoms, 196 k-points, spin-polarised): 9 s on 16 vCPUs (AMD EPYC).", "PBEsol+U relaxation (20 atoms, 49 k-points, spin-polarised, 5 steps): 6 s on 16 vCPUs (AMD EPYC).", "PBEsol+U single point with band energies, 3 runs (20 atoms, 196 k-points, spin-polarised): from 11 s (bands at 31 k-points) to 12 s (bands at 45 k-points) on 16 vCPUs (AMD EPYC), summing to 35 s.", "PBEsol+U DFPT permittivity and Born charges with their ground state (20 atoms, 81 k-points, further k-points of its own for the field's response, spin-polarised): 34 s on 16 vCPUs (AMD EPYC).", "phono3py and FourPhonon, phonon Boltzmann transport with three-phonon scattering and randomly sampled four-phonon processes, after a fit of force constants to given forces (10 atoms, 1,089 three-phonon q-points): 4.3 min on 16 vCPUs (AMD EPYC).", "Together these used 12 vCPU-hours."]}}